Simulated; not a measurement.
{"formula": "PdPaS3", "space_group": "P2_1/c", "property": "Bader charges", "method": {"name": "r²SCAN, with Bader's analysis of the density", "program": "our DFT code", "known_error": "In our tests on over 100 crystals, our DFT code's and VASP's mean charges of an element differed by 0.01 e in the median, and by about 0.3 e at most, in perchlorates, where our DFT code's match a calculation with all the electrons."}, "notes": ["Sites are numbered by element in the order of the structure's list, and are given only where an element's atoms differ by 0.05 e or more.", "A Bader charge is not an oxidation state: in a salt it's usually smaller, and in an alloy it also counts how the atoms share the space.", "Our own script averages the atoms' charges, and gives any maximum of the density on a bond between two like atoms of a non-metal or metalloid to those atoms.", "The values leave out spin–orbit coupling.", "The remaining notes are on the crystal's structure and ground state.", "Few compounds of Pa have been made, so a missing competing phase is likelier than usual.", "r²SCAN can choose the wrong magnetic order, or give one to a crystal that really has none."], "caution": "The crystal's structure or ground state is in some doubt; see the notes after the results.", "structure": {"cell": {"a": 7.231, "b": 7.626, "c": 8.53, "beta": 108.35}, "sites": [["Pd", "4e", 0.0873, 0.1907, 0.4407], ["Pa", "4e", 0.2276, 0.625, 0.4201], ["S", "4e", 0.1118, 0.5663, 0.7003], ["S", "4e", 0.2335, 0.5666, 0.1062], ["S", "4e", 0.3971, 0.1835, 0.9973]], "relaxed_in": "r²SCAN", "starting_structure": "a calculated one from the Alexandria database"}, "values": {"mean_charges_e": {"Pd": 0.25, "Pa": 2.28, "S": -0.84}, "charges_of_unlike_sites_e": {"S1": -0.9, "S2": -0.77, "S3": -0.86}, "mean_basin_volumes_Å3": {"Pd": 17.6, "Pa": 18.8, "S": 25.1}}, "ground_state": {"method": "r²SCAN", "program": "our DFT code", "energy_above_hull_meV_per_atom": 67, "magnetic_order": "antiferromagnetic"}, "notes_on_the_results": {"notes": ["The remaining notes are on the crystal's structure and ground state.", "The ground state's band edges weren't searched for again with spin–orbit coupling, so its gap with that may be too wide.", "In r²SCAN, a gap as narrow as this crystal's is often half the real one, or less."]}, "run_times": {"this_property": ["Our DFT code, r²SCAN single point with Bader charges (40 atoms, 96 k-points, spin-polarised): 5.2 min on 16 vCPUs (AMD EPYC)."]}}